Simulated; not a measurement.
{"formula": "GeIrTe", "space_group": "P2_1", "property": "orbital make-up of the electronic states", "method": {"name": "r²SCAN, with Löwdin's projections of the states", "program": "our DFT code", "known_error": "In our tests on 61 crystals, our DFT code and VASP agreed within 0.05 eV on a centre and 1 point on a share nine times in ten, but another choice of orbitals often changes a share by 10 to 60% of itself, and typically moves a centre by 0.1 eV, or by 0.3 for an early metal's d and 0.7 for a metal's p."}, "notes": ["Our DFT code projects the states on free atoms' orbitals, made orthogonal by Löwdin's method, and our own script averages over energy, so counts and shares are approximate.", "A shell's centre is the mean energy of the middle 80% of its filled states, over all its element's atoms, and its marks are the means around their 10% and 90% points. Its count includes its share of the bonds, so a formally empty shell has one too.", "Energies are from the valence-band top, and states are counted down to −12 eV, or −17 for Ge 4s, Ge 4p, Te 5s and Te 5p. A shell may have gaps between its marks, so its centre is a mean and needn't be a level. Weight in a distant band can pull a mark far out, and the centre too.", "The shares of the highest filled and the lowest empty state are means over any states that are degenerate with them. Those within 0.3 eV can differ, since a flatter band nearby can outweigh that state.", "The rest of the states lies in shells that aren't named, such as most elements' outer s, or in no orbital, as between the atoms. Most metals' empty p shells aren't projected on, so their neighbours' counts and shares take in part of that weight.", "These states are calculated without spin–orbit coupling, which would split Ir 5d and Te 5p.", "The remaining notes are on the crystal's structure and ground state.", "With spin–orbit coupling a gap in r²SCAN is usually too narrow, so it needn't be nearer the real one than the gap without."], "caution": "The crystal's structure or ground state is in some doubt; see the notes after the results.", "values": {"filled_shells": {"Ge 4s": {"electrons_per_atom": 1.6, "centre_eV": -8.19, "lower_mark_eV": -10.3, "upper_mark_eV": -3.5}, "Ge 4p": {"electrons_per_atom": 2.6, "centre_eV": -3.09, "lower_mark_eV": -7.7, "upper_mark_eV": -0.7}, "Ir 5d": {"electrons_per_atom": 8.0, "centre_eV": -2.92, "lower_mark_eV": -5.5, "upper_mark_eV": -1.2}, "Te 5s": {"electrons_per_atom": 1.8, "centre_eV": -12.0, "lower_mark_eV": -13.4, "upper_mark_eV": -6.1}, "Te 5p": {"electrons_per_atom": 4.0, "centre_eV": -3.92, "lower_mark_eV": -7.1, "upper_mark_eV": -0.8}}, "shares_within_0.3_eV_of_the_valence_band_top_percent": {"Te 5p": 37, "Ge 4p": 32, "Ir 5d": 21, "Ge 4s": 2, "Te 5s": 2, "the rest": 6}, "shares_within_0.3_eV_of_the_conduction_band_bottom_percent": {"Ir 5d": 47, "Te 5p": 30, "Ge 4p": 12, "Te 5s": 4, "Ge 4s": 3, "the rest": 4}, "shares_of_the_highest_filled_state_percent": {"Te 5p": 50, "Ge 4p": 34, "Ir 5d": 7, "Ge 4s": 3, "Te 5s": 1, "the rest": 6}, "shares_of_the_lowest_empty_state_percent": {"Ir 5d": 55, "Te 5p": 25, "Ge 4p": 8, "Te 5s": 7, "Ge 4s": 1, "the rest": 4}}, "structure": {"cell": {"a": 6.414, "b": 6.376, "c": 6.523, "beta": 114.2}, "sites": [["Ge", "2a", 0.145, 0, 0.1348], ["Ge", "2a", 0.3515, 0.4929, 0.4228], ["Ir", "2a", 0.269, 0.648, 0.0507], ["Ir", "2a", 0.2769, 0.1464, 0.5347], ["Te", "2a", 0.1551, 0.7635, 0.6237], ["Te", "2a", 0.3361, 0.2672, 0.9362]], "relaxed_in": "r²SCAN", "starting_structure": "a calculated one from the Alexandria database"}, "ground_state": {"method": "r²SCAN", "program": "our DFT code", "energy_above_hull_meV_per_atom": 97, "magnetic_order": "none"}, "notes_on_the_results": {"notes": ["The remaining notes are on the crystal's structure and ground state.", "The crystal lies 97 meV per atom above another structure of this formula, one from Alexandria in space group P2_1/c.", "Without spin–orbit coupling, a narrow gap in r²SCAN of a compound of Sb, Te, Hg or Tl can be too wide as well as too narrow."]}, "run_times": {"this_property": ["Our DFT code, r²SCAN single point with density of states (12 atoms, 5×5×5 k-mesh, 900-point k-mesh for the density of states): 99 s on 16 vCPUs (Intel Xeon)."]}}